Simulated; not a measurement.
{"formula": "Sr3V2O7", "space_group": "I4/mmm", "property": "a calculation that gave no result", "of": {"calculation": "a core-hole calculation", "settings": {"element": "O", "functional": "r2scan+u"}}, "method": {"name": "a core-hole calculation in r²SCAN+U, for the crystal as relaxed in r²SCAN+U (U = 1 eV on V)", "program": "dft"}, "notes": ["The remaining notes are on the crystal's structure and ground state.", "The measured crystal that matches it was made under high pressure, and may be only metastable at normal pressure.", "r²SCAN+U can choose the wrong magnetic order, or give one to a crystal that really has none.", "A U can give moments to a compound with one d electron that really has none, as it does the metal SrVO₃, and VO₂, whose ions really pair."], "caution": "The crystal's structure or ground state is in some doubt; see the notes after the results.", "structure": {"cell": {"a": 3.917, "c": 19.705}, "sites": [["Sr", "2a", 0, 0, 0], ["Sr", "4e", 0, 0, 0.1803], ["V", "4e", 0, 0, 0.4025], ["O", "2b", 0, 0, 0.5], ["O", "4e", 0, 0, 0.3083], ["O", "8g", 0, 0.5, 0.0953]], "relaxed_in": "r²SCAN+U (U = 1 eV on V)", "starting_structure": "a measured one from the Crystallography Open Database"}, "ground_state": {"method": "r²SCAN+U", "program": "dft", "energy_above_hull_meV_per_atom": 7, "magnetic_order": "antiferromagnetic", "kind_of_order_is_decided_in_this_method": false}, "notes_on_the_results": {"notes": ["The electrons did not reach self-consistency.", "The remaining notes are on the crystal's structure and ground state.", "The magnetic order is undecided, since a last start reached a state below the one that is given, and no other orders were tried there.", "Against the structure on which the magnetic orders were first compared, the lowest one's relaxation strains the crystal by up to 1.9% and shifts atoms by up to 0.07 Å.", "Relaxed from bonds that are long and short in turn from ion to ion, which the starting structure's symmetry forbids, the crystal reaches a state with parallel spins that lies 43 meV per V below the state that is given, with a gap of about 0.6 eV. That shifts atoms by up to 0.07 Å, and the gain includes any tilts or other moves that come with it. So it would distort, and the values are the undistorted crystal's."]}, "run_times": {"this_calculation": ["r²SCAN+U single point (24 atoms, 48 k-points, spin-polarised): 22 s on 16 vCPUs (AMD EPYC).", "PBEsol+U DFPT permittivity and Born charges with their ground state (24 atoms, 160 k-points, 640-point k-mesh for the field's response in a reduced basis, spin-polarised): 7.4 min on 32 vCPUs (AMD EPYC).", "pydefect, image-charge correction: 1 s on 4 vCPUs (AMD EPYC).", "r²SCAN+U ΔSCF core-level binding energy from a ground state and a core-hole run (144 atoms, 8 k-points, spin-polarised): 37 min on 16 vCPUs (AMD EPYC).", "r²SCAN+U ΔSCF core-level binding energy from a ground state and a core-hole run, with its SCF unconverged (144 atoms, 8 k-points, spin-polarised): 39 min on 16 vCPUs (AMD EPYC).", "Together these used 24 vCPU-hours."]}}